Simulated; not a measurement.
{"material": "amorphous Ta₇₄Si₂₆ oxide", "nominal_atomic_percent": {"O": 70.33, "Si": 7.72, "Ta": 21.96}, "how_its_cells_were_made": "The learned potential PET-MAD-S 1.6 cooled 6 melts of about 100 atoms (starting temperature 4300 to 4500 K) at 95 to 99 K/ps, with its pressure corrected to DFT's, to 45% of their starting temperature, and then to 300 K in a few ps. VASP, in r²SCAN+rVV10 without spin, then relaxed each glass's atoms and volume at 0 K. Springs kept the hot anions from pairing. So fast a quench leaves more disorder than a real glass has, and the composition may really crystallise or unmix.", "cells": 6, "density": {"method": "The volume that VASP's r²SCAN+rVV10 gave after the learned potential's quench.", "known_error": "It was 4% from the measured density (root mean square) in 45 oxide glasses and dense films.", "g_per_cm3": 5.87}, "thermal_conductivity": {"method": "Calculated by the harmonic theory of Allen and Feldman, in r²SCAN+rVV10 without spin, by our plane-wave PAW DFT code. That relaxed each cell's atoms again at its volume, to 0.003 eV/Å, and found its force constants by perturbation theory, at 500 eV and Γ. They were interpolated to 4×4×4 wavevectors, with the long-ranged forces of the Born charges. A mode's diffusivity sums its couplings to the others by the heat flux, and we gave that sum's delta function a Gaussian's standard deviation of 1.1 to 1.2 meV, which is four spacings of the lower half of the modes. The modes have Bose–Einstein statistics, and the structure is frozen at every temperature. Anharmonicity, the long free paths of sound waves, any electrons' heat and a film's interfaces are left out.", "known_error": "It usually reads low, and it failed its check on films. For about 55 bulk oxide glasses at room temperature, it gave a median 0.8 of the measured value, and 0.65 to 1.1 for eight in ten. About a quarter of those were measured as diffusivities, which we multiplied by our own heat capacities. For 19 oxide and nitride films the median was 0.8 too, but that range was 0.5 to 1.6, and it predicted the changes between one laboratory's films no better than assuming none. In–Zn and In–Ga–Zn oxides read 0.45 to 0.75, and no oxide of Hf or Zr could be checked. Other temperatures are nearly unchecked, and the cold values can be much lower still, as Si₃N₄'s was at 100 K.", "numerical_tests": "In tests on three to fourteen oxide cells each, other k-points, a higher cutoff or HSE06 moved the value at 300 K by under 2%. Twice the atoms moved Al₂O₃'s by 2%, and SiO₂'s by −1 ± 8%. VASP's force constants, with our own sum, agreed within 3% in two cells.", "cautions": ["Some of these results are doubtful; see the notes after them."], "at_300_k_w_per_m_k": 0.588, "its_standard_error_over_the_cells": 0.008, "by_cell_at_300_k_w_per_m_k": {"1": 0.591, "2": 0.566, "3": 0.583, "4": 0.623, "5": 0.588, "6": 0.574}, "thermal_diffusivity_at_300_k_mm2_per_s": 0.304, "by_temperature_w_per_m_k": {"100 K": 0.323, "150 K": 0.423, "200 K": 0.493, "250 K": 0.546, "300 K": 0.588, "400 K": 0.645, "500 K": 0.681, "600 K": 0.705}, "notes_on_the_results": {"cautions": ["In cell 1, some interpolated modes away from Γ are imaginary, and are left out."]}}, "minimum_thermal_conductivity": {"method": "Cahill and Pohl's formula, for comparison, with the speeds of sound from Voigt's averages of VASP's r²SCAN+rVV10 elastic constants. For those a learned potential proposed how the ions follow a strain.", "known_error": "For about 75 oxides and nitrides, the value at 300 K was a median 1.0 times the measured one, and 0.7 to 1.6 for eight in ten. Such cells' Young's moduli average about a fifth under the measured ones, so the speeds are probably a tenth low.", "longitudinal_and_transverse_speeds_km_per_s": [3.83, 2.24], "at_300_k_w_per_m_k": 0.71, "at_high_temperature_w_per_m_k": 0.76}, "thermodynamics": {"method": "Our harmonic sums over the same r²SCAN+rVV10 modes of our DFT code, at constant volume.", "known_error": "They weren't checked against measurements. They leave out anharmonicity, expansion, the glass transition and the configurational entropy.", "heat_capacity_j_per_g_k": {"100 K": 0.141, "150 K": 0.207, "200 K": 0.258, "250 K": 0.298, "300 K": 0.33, "400 K": 0.374, "500 K": 0.401, "600 K": 0.419}, "vibrational_entropy_at_300_k_j_per_k_and_mole_of_atoms": 19.2, "zero_point_energy_mev_per_atom": 79.4}, "vibrations": {"method": "Our sums over the same harmonic r²SCAN+rVV10 modes and Allen–Feldman diffusivities of our DFT code, with the cells pooled. A participation ratio is 1 where all atoms share a mode's energy equally.", "known_error": "They weren't checked against measurements. In four cells of various glasses, VASP's wavenumbers agreed within about 5 cm⁻¹ (root mean square). So small a cell describes the lowest band poorly, and overstates a localised mode's participation ratio.", "columns": ["per cent of the modes", "their mean diffusivity in mm²/s", "per cent of the conductivity at 300 K", "their mean participation ratio at Γ", "per cent of the infrared intensity at Γ, by the Born charges of every cell"], "by_wavenumber_per_cm": {"0 to 100": [10.7, 0.546, 27.3, 0.25, 0.4], "100 to 200": [15.9, 0.347, 24.8, 0.36, 2.9], "200 to 300": [15.2, 0.285, 18.1, 0.39, 7.9], "300 to 400": [14.1, 0.251, 13.2, 0.35, 10.3], "400 to 500": [10.3, 0.154, 5.2, 0.23, 6.5], "500 to 600": [6.9, 0.099, 1.8, 0.14, 10.5], "600 to 700": [7.0, 0.181, 2.8, 0.15, 22.4], "700 to 800": [5.0, 0.315, 2.8, 0.18, 13.8], "800 to 900": [4.6, 0.336, 2.1, 0.21, 11.1], "900 to 1000": [4.7, 0.242, 1.2, 0.17, 7.0], "1000 to 1100": [4.4, 0.172, 0.6, 0.12, 5.4], "1100 to 1200": [1.0, 0.162, 0.1, 0.06, 1.7], "1200 to 1300": [0.1, 0.047, 0.0, 0.02, 0.1]}}, "dielectric_response": {"method": "Perturbation theory in r²SCAN+rVV10 by our DFT code, on a shifted 2×2×2 mesh, with the ions' part from the harmonic modes at Γ. One soft mode can dominate that part in a cell, so these are medians over every cell.", "known_error": "These weren't themselves checked against measurements. In 356 oxide cells both constants were a median 2% above those of a method in VASP, whose static constant erred by about 25% against measured oxides. That one was 1.6 to 1.8 times too high for five of nine films with much La or Zr, and only 0.4 to 0.6 of the four highest measured constants, those of Nb₂O₅, SrTa₂O₆, LaLuO₃ and a bismuth borate.", "electronic_dielectric_constant": 3.52, "static_dielectric_constant": 12.3, "mean_born_charges_e": {"O": -2.25, "Si": 3.88, "Ta": 5.85}}, "run_times": ["r²SCAN+rVV10 relaxation, perturbation theory with a field and Allen–Feldman sums in our DFT code, 6 runs (98 to 101 atoms): 557 to 708 s each on 16 vCPUs (AMD EPYC)."]}